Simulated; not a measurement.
{"property": "adsorption energy", "adsorbate": "SiH3(NSi2H6)", "adsorbate_name": "trisilylamine", "adsorbate_formula": "H9NSi3", "surface": "bare Ru(0001)", "series": ["Adsorption of the monoaminosilanes on bare Ru(0001), changing the amino group", "Adsorption of SiH3(NSi2H6) on the close-packed faces of bare metals, changing the metal", "Adsorption of SiH3(NSi2H6) on the metals, nitrides and oxides that meet in selective deposition, changing the surface", "Adsorption of SiH3(NSi2H6) on Ru(0001), changing how the surface is ended"], "definition": "The energy of the slab with one adsorbate, less those of the relaxed clean slab and the free adsorbate, so that a negative one means binding. It has no zero-point, thermal or spin–orbit term.", "method": "Plane-wave PAW DFT, with a dipole correction and Gaussian smearing of 0.2 eV, extrapolated to none. r²SCAN+rVV10 relaxed the slabs at a cutoff of 570 eV with a shifted 2×2 mesh, and their energies are single points with a shifted 3×3 mesh. rev-vdW-DF2 and vdW-DF2 each relaxed the lowest structure and its references again, with no search of its own (so a looser form may be lower in it) and with the slab scaled to its own lattice, at 510 eV (570 for vdW-DF2). The free adsorbate is in a box, at Γ with 0.01 eV of smearing, relaxed from a conformer that the learned potential OrbMol chose. The DFT code's cutoffs are the middle of a smooth edge, and its single points have its search for lower electronic states. The slab's runs have no spin.", "slab": "The slab was cut from the bulk crystal, with 4 atomic layers. The lowest 2 are held at the bulk's places. Its cell has 64 Ru, and one adsorbate on one side, which is 0.99 per nm².", "search": "The learned potential PET-MAD with D3 and another learned potential proposed poses from 240 starts and 48 further moves. DFT took a few steps in 6 trials, and went on to relax 2. The search was for the whole molecule, and didn't look for its reactions, whose products may lie much lower. Starts were put in contact, so a barrier may lie between the gas and a structure here.", "known_errors": "Against 21 measured energies of atoms, CH₃, CO and NO on late transition metals, most at a higher coverage than ours, r²SCAN+rVV10 failed our check. It missed them by 0.55 eV on average (23% of their mean), always binding too strongly, and changes between like cases by 0.14 eV (38%). The other methods' errors in the energies were 20% in rev-vdW-DF2, 8% in vdW-DF2 and 8% in RPBE. For CO and NO alone r²SCAN+rVV10's error was 51%, and it put CO on another site on 4 of 5 metals where it is measured on top. None of those adsorbates had Si. Against the RPA on its own structures, on Cu, Ru, Mo and TiN, r²SCAN+rVV10 bound molecules more strongly by 0.42 eV on average (44%, in 38 cases), and atoms and radicals by 0.45 eV (12%, in 17). rev-vdW-DF2 did so by 21% and 13%. In 70 random cases, two searches that were at least as thorough as this one differed by over 0.05 eV in five (by up to 1.2 eV, or about 50%), and in a sixth only one of them found a minimum with the molecule whole. So a lower structure is missed in a few per cent or more. In 25 cases, 1.3 to 2 times the area moved the energy by 0.02 eV on average (1%), and 0.19 at most. On ten metallic faces two more held layers moved CO's and O's energies by 0.06 eV on average (2%), and by 0.13 at most.", "outcome": "No start stayed whole when DFT relaxed it, even one that began with no bond to the surface, so there is no value for the whole adsorbate. The rest is for the lowest product of those starts or of the same at other sites, which needn't be the lowest that there is.", "energy_of_that_product_eV": {"r²SCAN+rVV10": -8.07, "rev-vdW-DF2": -7.3, "vdW-DF2": -3.55}, "agreement": "The 3 functionals agree on the sign. They span 4.52 eV, or 56% of r²SCAN+rVV10's value.", "in_r²SCAN+rVV10": {"geometry": {"about": "A bond here is a distance within 0.4 Å of the sum of two covalent radii, or 0.3 Å with H.", "binding": "It is split into H6NSi3 (bonded to the surface's Ru) and 3 × H (bonded to the surface's Ru). Within the adsorbate 3 Si–H bonds opened.", "bonds_to_the_surface": {"adsorbate Si (which had bonds to 3 H and 1 N) to surface Ru": {"ang": [2.35, 2.35, 2.36, 2.43, 2.43, 2.44, 2.65], "bond_index_ICOBI": [0.64, 0.63, 0.63, 0.36, 0.36, 0.35, 0.14]}, "adsorbate H (which had bonds to 1 Si) to surface Ru": {"ang": [1.71, 1.71, 1.72, 1.8, 1.8, 1.82, 1.88, 1.9, 1.9, 1.94, 1.98, 1.99], "bond_index_ICOBI": [0.33, 0.33, 0.32, 0.29, 0.28, 0.27, 0.23, 0.21, 0.22, 0.2, 0.18, 0.18]}, "adsorbate N (which had bonds to 3 Si) to surface Ru": {"ang": [2.2], "bond_index_ICOBI": [0.37]}}, "height_of_its_lowest_Si_over_the_outermost_Ru_ang": 1.91, "its_most_changed_bonds_free_and_adsorbed_ang": {"Si–H": [[1.484, 1.741], [1.485, 1.74], [1.484, 1.736], [1.484, 1.489]], "Si–N": [[1.733, 1.815], [1.733, 1.81], [1.733, 1.803]]}, "largest_move_in_the_slab_but_for_H_ang": {"Ru": 0.1}, "shortest_distance_to_its_periodic_images_ang": 2.75}, "rVV10's_term_within_the_whole_eV": -0.91, "bader_charges_e": {"net_on_the_adsorbate's_atoms": -0.12, "at_its_closest_bonds_before_and_after": {"adsorbate N (which had bonds to 3 Si)": [-2.41, -2.21], "adsorbate Si (which had bonds to 3 H and 1 N)": [2.91, 2.1], "adsorbate H (which had bonds to 1 Si)": [-0.7, -0.46], "surface Ru": [-0.06, -0.19]}}, "dipole_of_the_free_adsorbate_debye": 0.01, "work_function_clean_and_covered_eV": [5.15, 4.74], "d_band_centre_of_the_clean_site_from_the_fermi_level_eV": {"Ru": -1.59}, "other_relaxed_structures": [{"binding": "It is split into H6NSi3 (bonded to the surface's Ru) and 3 × H (bonded to the surface's Ru). Within the adsorbate 3 Si–H bonds opened.", "energy_from_the_same_zero_eV": -5.38}], "structure": {"about": "In Å, from the slab's nearest atom, with z along the outward normal.", "cell_ang": [[10.788, 0.0, 0.0], [-5.394, 9.343, 0.0], [0.0, 0.0, 27.0]], "adsorbate": ["Si 2.89 3.31 1.88", "H 4.16 2.14 1.72", "H 3.32 3.73 3.24", "H 2.78 6.23 1.05", "Si -0.13 3.31 1.88", "N 1.37 2.33 2.10", "Si 1.45 0.55 1.87", "H -0.02 6.21 1.04", "H -1.43 2.17 1.71", "H -0.57 3.74 3.24", "H 1.59 -0.06 3.23", "H -0.20 0.02 1.70", "H 4.02 -0.74 1.04"], "nearest_atoms_of_the_slab": ["Ru 0.00 0.00 0.00", "Ru -1.35 2.35 0.01", "Ru 4.12 2.35 0.02", "Ru 2.77 0.01 0.00", "Ru 0.04 4.73 0.01", "Ru 2.75 4.73 0.01", "Ru -1.32 7.03 -0.04", "Ru 4.10 7.04 -0.06", "Ru 1.41 7.07 -0.04", "Ru 5.47 0.03 -0.06", "Ru 1.39 2.37 -0.10", "Ru -2.69 0.03 -0.07", "Ru -4.01 2.38 -0.08", "Ru -2.69 4.73 -0.07", "Ru 1.39 -2.35 -0.08", "Ru 5.47 4.72 -0.07", "Ru -1.30 5.48 -2.12", "Ru 2.74 -1.52 -2.13", "Ru 4.10 5.49 -2.12", "Ru 4.10 0.81 -2.12", "Ru 2.75 7.83 -2.11", "Ru 5.44 -1.52 -2.11", "Ru 1.40 5.50 -2.14"]}}, "as_the_other_functionals_relaxed_it": {"rev-vdW-DF2": {"lattice_longer_by_percent": 0.5, "bond_from_its_Si_to_Ru_ang": 2.37}, "vdW-DF2": {"lattice_longer_by_percent": 3.6, "bond_from_its_Si_to_Ru_ang": 2.41}}, "orbital_levels_from_the_vacuum_eV": {"about": "An empty level within 1.2 eV of the vacuum is left out.", "r²SCAN+rVV10": {"free_adsorbate": {"highest_filled": -6.68}}}, "runs_below": "They are those on the slab with its adsorbate, and any that ran out of memory. The references' had like inputs, and are left out with their warnings. The first steps were stopped after six on purpose, which the DFT code can call a failure.", "run_times": ["relaxations with a learned potential, and not DFT (77 atoms): 33 s on one shared H100.", "search for poses with the learned potential PET-MAD-S 1.6.0 and D3 (77 atoms): 668 s on 16 vCPUs (Intel Xeon).", "r²SCAN+rVV10 first steps from several poses in the DFT code, 2 runs (77 atoms): 448 to 526 s each on 8 vCPUs (AMD EPYC).", "r²SCAN+rVV10 relaxation, 2 runs (77 atoms): 261 to 907 s each on 8 vCPUs (AMD EPYC, Intel Xeon).", "r²SCAN+rVV10 single point, 2 runs (77 atoms): 328 to 733 s each on 8 vCPUs (AMD EPYC).", "rev-vdW-DF2 relaxation (77 atoms): 156 s on 8 vCPUs (AMD EPYC).", "rev-vdW-DF2 single point (77 atoms): 95 s on 8 vCPUs (AMD EPYC).", "vdW-DF2 relaxation (77 atoms): 138 s on 8 vCPUs (AMD EPYC).", "vdW-DF2 single point (77 atoms): 112 s on 8 vCPUs (AMD EPYC)."]}